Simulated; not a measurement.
{"formula": "Cs6Pb2O5", "space_group": "P-1", "property": "relaxed structure and formation energy", "method": {"name": "r²SCAN+rVV10", "program": "dft"}, "notes": ["A learned potential took the relaxation's first steps, and DFT finished it. No distortion of lower symmetry was looked for, except any that an order of spins or orbitals brings, so the crystal may be unstable against one.", "The values with spin–orbit coupling rest on a further run, with no atom moved. All the others leave it out. In our tests on four compounds of Pb, formation energies lay 0.12 eV per atom below measured enthalpies on average without the coupling, and 0.03 below with it.", "The hull is built from a list of measured and predicted phases of these elements, in the same method. Most of those were relaxed by a learned potential and then loosely by DFT, which in a few left the potential's cell as it was.", "Without spin–orbit coupling, which lowers free atoms of Tl, Pb, Bi and Po, the cohesive energy is too high.", "A label such as Cs1 counts that element's sites, in the structure's order.", "The formation energy is relative to bcc Cs, fcc Pb and O₂ molecules.", "Our list of phases has no other structure of this formula, so none was compared.", "The gap in r²SCAN+rVV10 is typically 20 to 30% too narrow, by our tests."], "values": {"formation_energy_eV_per_atom": -1.407, "energy_above_hull_meV_per_atom": 0, "cohesive_energy_eV_per_atom": 3.34, "band_gap_eV": 2.74, "gap_is_direct": false, "least_direct_gap_eV": 2.76, "density_g_per_cm3": 5.9, "volume_Å3_per_atom": 27.95, "magnetic_order": "none", "formation_energy_with_spin_orbit_eV_per_atom": -1.384, "band_gap_with_spin_orbit_eV": 2.73, "least_direct_gap_with_spin_orbit_eV": 2.75, "dimensions_of_bonding": 3, "is_polar": false, "nearest_neighbours_Å": {"Pb–O": 2.15, "Cs–O": 2.78}, "neighbours": {"Cs1": "5 O at 2.88 to 3.29 Å", "Cs2": "3 O (1 at 2.86, 1 at 2.94 and 1 at 2.98 Å) [CsO₃, with angles of 70, 95 and 155°; 1 more O at 3.90 Å]", "Cs3": "4 O at 2.90 to 3.08 Å [CsO₄, all to one side, with angles of 68 to 163°]", "Cs4": "4 O (2 at 2.88, 1 at 2.90 and 1 at 3.38 Å) [CsO₄, all to one side, with angles of 69 to 167°]", "Cs5": "4 O at 2.85 to 3.37 Å [CsO₄, all to one side, with angles of 71 to 167°]", "Cs6": "4 O at 2.78 to 3.37 Å [CsO₄, with angles of 68 to 161°]", "Pb1 and Pb2": "3 O at 2.15 to 2.29 Å [PbO₃ trigonal pyramid]", "O1": "1 Pb at 2.16 Å and 5 Cs (4 at 2.88 to 2.91 and 1 at 3.37 Å)", "O2, O4 and O5": "1 Pb at 2.15 to 2.16 Å and 5 Cs at 2.78 to 3.38 Å", "O3": "2 Pb at 2.26 and 2.29 Å (103° apart) and 4 Cs at 2.88 to 3.29 Å"}, "shortest_distances_of_other_pairs_Å": {"Pb–Pb": 3.57, "Cs–Cs": 3.71, "Cs–Pb": 3.8}, "lowest_mixture_of_other_formulas": [{"formula": "Cs4PbO3", "space_group": "P-1", "share_of_atoms": 0.615, "formation_energy_eV_per_atom": -1.383, "structure_is_by_analogy": true}, {"formula": "Cs2PbO2", "space_group": "P-1", "share_of_atoms": 0.385, "formation_energy_eV_per_atom": -1.43, "structure_is_from": "the Materials Project"}], "energy_above_that_mixture_meV_per_atom": -5}, "structure": {"cell": {"a": 6.958, "b": 7.963, "c": 13.578, "alpha": 76.66, "beta": 83.16, "gamma": 88.23}, "sites": [["Cs", "2i", 0.076, 0.4065, 0.1408], ["Cs", "2i", 0.1089, 0.9045, 0.122], ["Cs", "2i", 0.1959, 0.0492, 0.3773], ["Cs", "2i", 0.2055, 0.5393, 0.3776], ["Cs", "2i", 0.2992, 0.6987, 0.6207], ["Cs", "2i", 0.4003, 0.3806, 0.8974], ["Pb", "2i", 0.2638, 0.2048, 0.6418], ["Pb", "2i", 0.3865, 0.8718, 0.8503], ["O", "2i", 0.0594, 0.2402, 0.531], ["O", "2i", 0.1162, 0.3612, 0.7382], ["O", "2i", 0.1607, 0.9459, 0.7375], ["O", "2i", 0.2149, 0.6937, 0.9689], ["O", "2i", 0.4552, 0.3095, 0.2242]], "relaxed_in": "r²SCAN+rVV10", "before_relaxation": {"source": "a guess, made by putting other elements into another crystal's structure, and relaxing or resizing it with learned potentials", "space_group": "P-1", "cell": {"a": 7.067, "b": 8.03, "c": 13.754, "alpha": 77.46, "beta": 82.84, "gamma": 88.13}, "sites": [["Cs", "2i", 0.0768, 0.4042, 0.1381], ["Cs", "2i", 0.1079, 0.9005, 0.1239], ["Cs", "2i", 0.1872, 0.0457, 0.3776], ["Cs", "2i", 0.1941, 0.5369, 0.38], ["Cs", "2i", 0.3123, 0.7056, 0.6251], ["Cs", "2i", 0.3999, 0.3882, 0.895], ["Pb", "2i", 0.27, 0.209, 0.6445], ["Pb", "2i", 0.3857, 0.8777, 0.8545], ["O", "2i", 0.0729, 0.2372, 0.5341], ["O", "2i", 0.1212, 0.3676, 0.738], ["O", "2i", 0.1725, 0.9537, 0.7398], ["O", "2i", 0.2134, 0.6991, 0.9682], ["O", "2i", 0.4508, 0.2975, 0.2208]]}}, "notes_on_the_results": {"notes": ["Through its 3 O, each Pb shares a corner with 1 Pb (Pb–O–Pb 103°). That count leaves out Cs.", "No moments survive from a start with parallel spins.", "The band gap is indirect, from a point near k = (0.23, 0.34, 0.24) to the zone-boundary point k = (0.5, 0.5, 0.5). At their nearest, the two edges' k-points lie 0.28 Å⁻¹ apart. The least direct gap lies at the zone-boundary point k = (0.5, 0.5, 0.5). Here k is in the reciprocal axes of the conventional cell."], "on_the_method": {"known_error": "On compounds with a large volume per atom in our tests, it missed measured formation enthalpies by 0.06 eV per atom and volumes by 1.7% on average. Its competing phases and elements may have used any of our builds. Put on one zero, their energies agreed within 0.13 meV per atom in nine of ten, but about one magnetic run in fifty ended in another state."}}, "run_times": {"relaxation_and_ground_state": ["The learned potential PET-MAD, first guess at the structure, which DFT may not use (26 atoms): 10 s on 4 vCPUs (AMD EPYC).", "r²SCAN+rVV10 single point, 3 runs (26 atoms): from 13 s (18 k-points, spin-polarised) to 32 s (60 k-points) on 16 vCPUs, summing to 60 s.", "r²SCAN+rVV10 relaxation (26 atoms, 18 k-points, 6 steps): 28 s on 16 vCPUs (Intel Xeon).", "r²SCAN+rVV10 single point with band energies, 4 runs (26 atoms, 18 k-points): from 18 s (bands at 15 k-points) to 81 s (bands at 60 k-points) on 16 vCPUs (Intel Xeon), summing to 4.1 min.", "r²SCAN+rVV10+SOC single point with band energies (26 atoms, 12 k-points, bands at 13 k-points): 52 s on 16 vCPUs (Intel Xeon).", "Together these used 1.7 vCPU-hours."]}}